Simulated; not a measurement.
{"formula": "Ti4NiGa3", "space_group": "Pmm2", "property": "orbital make-up of the electronic states", "method": {"name": "r²SCAN, with Löwdin's projections of the states", "program": "our DFT code", "known_error": "In our tests on 61 crystals, our DFT code and VASP agreed within 0.05 eV on a centre and 1 point on a share nine times in ten, but another choice of orbitals often changes a share by 10 to 60% of itself, and typically moves a centre by 0.1 eV, or by 0.3 for an early metal's d and 0.7 for a metal's p."}, "notes": ["Our DFT code projects the states on free atoms' orbitals, made orthogonal by Löwdin's method, and our own script averages over energy, so counts and shares are approximate.", "A shell's centre is the mean energy of the middle 80% of its filled states, over all its element's atoms, and its marks are the means around their 10% and 90% points. Its count includes its share of the bonds, so a formally empty shell has one too.", "Energies are from the Fermi level, and states are counted down to −12 eV, or −17 for Ti 3d, Ga 4s and Ga 4p. A shell may have gaps between its marks, so its centre is a mean and needn't be a level. Weight in a distant band can pull a mark far out, and the centre too.", "Densities of states are of both spins, and are converged to about 5%, except beside narrow peaks and in dips. Those at the Fermi level are averaged over about 0.1 eV, so beside a steep edge they take in its tail.", "The rest of the states lies in shells that aren't named, such as most elements' outer s, or in no orbital, as between the atoms. Most metals' empty p shells aren't projected on, so their neighbours' counts and shares take in part of that weight."], "caution": "The crystal's structure or ground state is in some doubt; see the notes after the results.", "values": {"filled_shells": {"Ti 3d": {"electrons_per_atom": 2.9, "centre_eV": -1.51, "lower_mark_eV": -4.2, "upper_mark_eV": -0.2}, "Ni 3d": {"electrons_per_atom": 8.8, "centre_eV": -2.39, "lower_mark_eV": -3.3, "upper_mark_eV": -1.2}, "Ga 4s": {"electrons_per_atom": 1.1, "centre_eV": -6.95, "lower_mark_eV": -9.4, "upper_mark_eV": -3.2}, "Ga 4p": {"electrons_per_atom": 2.5, "centre_eV": -3.04, "lower_mark_eV": -7.0, "upper_mark_eV": -0.9}}, "states_at_the_fermi_level_per_eV_per_atom": 0.73, "mean_states_per_eV_per_atom_in_ranges_from_the_fermi_level": {"−1.5 to 0 eV": 0.84, "−0.3 to 0 eV": 0.83, "0 to 0.3 eV": 0.82, "0 to 1.5 eV": 0.82}, "shares_at_the_fermi_level_percent": {"Ti 3d": 76, "Ni 3d": 9, "Ga 4p": 9, "Ga 4s": 1, "the rest": 6}, "states_at_the_fermi_level_per_eV_per_atom_of_its_element": {"Ti 3d": 1.11, "Ni 3d": 0.52, "Ga 4s": 0.014, "Ga 4p": 0.17}}, "structure": {"cell": {"a": 3.092, "b": 3.976, "c": 10}, "sites": [["Ti", "1a", 0, 0, 0], ["Ti", "1b", 0, 0.5, 0.3385], ["Ti", "1c", 0.5, 0, 0.5195], ["Ti", "1d", 0.5, 0.5, 0.8251], ["Ni", "1a", 0, 0, 0.7528], ["Ga", "1b", 0, 0.5, 0.6033], ["Ga", "1c", 0.5, 0, 0.251], ["Ga", "1d", 0.5, 0.5, 0.094]], "relaxed_in": "r²SCAN", "starting_structure": "a calculated one from the Alexandria database"}, "ground_state": {"method": "r²SCAN", "program": "our DFT code", "energy_above_hull_meV_per_atom": 96, "magnetic_order": "ferromagnetic", "kind_of_order_is_decided_in_this_method": false}, "notes_on_the_results": {"notes": ["Within 1.5 eV of the Fermi level the density of states, per eV and atom and averaged over about 0.1 eV, is highest (1.19) at the upper end of that range. Within 1.5 eV of the Fermi level it is lowest (0.65) at +0.90 eV.", "The remaining notes are on the crystal's structure and ground state.", "The magnetic order is undecided, since the lowest states are too close to rank with confidence. DFT often gives a metal weak moments that the real one lacks, so this one's may not be real."]}, "run_times": {"this_property": ["Our DFT code, r²SCAN single point with density of states (8 atoms, 396 k-points, 2,499-point k-mesh for the density of states, spin-polarised): 85 s on 16 vCPUs (AMD EPYC)."]}}